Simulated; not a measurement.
{"material": "amorphous Si₀.₆Y₀.₄O₁.₈ on 3C-SiC", "family": "amorphous insulators on silicon, germanium and other cubic channels", "design": {"channel": "3C-SiC", "host": "Si", "guest": "Y", "share": 0.4, "nitrogen": 0}, "what": "one periodic stack of amorphous Si₀.₆Y₀.₄O₁.₈ and 3C-SiC(001), with two interfaces", "formula": "Y12C60O74Si88", "method": "A stack is periodic, with two abrupt interfaces on 3C-SiC(001), and has no native oxide, interlayer, hydrogen or fixed charge. Both of the channel's faces end in Si. The insulator has just enough extra anions to take the electrons of the faces' cut bonds. The insulator was melted and quenched between the faces by the learned potential PET-MAD, with every mass set to 25 u, under restraints that keep the channel whole, its back bonds free of anions, the anions apart and the film unpolarised. Then r²SCAN relaxed it for up to about eight steps at one k-point, with the channel's inner planes held, and lined up the two sides by the potentials at their atoms. The insulator's edges are medians over 6 cells of the glass alone, which PET-MAD quenched and r²SCAN relaxed. They are from PBE0 with 1/ε∞ of exact exchange, in one snapshot of PET-MAD's zero-point and 300 K vibrations. The channel's edges are HSE06's at r²SCAN's lattice, with the valence edge raised as spin–orbit coupling raises r²SCAN's. The code is our DFT code, but for the channel's lattice and spin–orbit shift and the glass's ε∞, which are VASP's.", "check_against_measurements": {"summary": "This method failed its check, against internal photoemission from one group on 12 channels and photoemission from seven groups on silicon. Between channels, a change in the insulator's conduction edge over the channel's valence edge was 0.68 eV off (root mean square), where 0.5 was allowed and predicting no change gives 0.70. A change of insulator was 0.69 eV off for electrons, against 0.64, and 0.87 for holes, against 0.92. Without silica, both were about twice as far off as predicting no change. Against internal photoemission, the conduction edges of insulators other than silica lay 0.5 eV too low on silicon, on average, and 0.5 eV too high on germanium. Barriers for holes were 0.7 eV too high on average, and Al₂O₃'s and HfO₂'s on silicon 0.9 to 2.3 eV too high. Nine of the alloy channels weren't compared, SiGe among them. The channel's gap, which the barrier for electrons subtracts, is unchecked, as are the density, the permittivity and the bonds.", "properties": {}}, "caveats": ["The potential feels no long-range field, and it sets where the ions near the interface end up, and so the interface's dipole. Melting eight pairs again in r²SCAN moved their mean barriers by up to 0.7 eV, and the standard errors leave that out.", "A stack has a gap if r²SCAN gives it over 0.3 eV at its one k-point. The others are averaged in, and the mean is unsound if they are the majority.", "By our own rule, a cell is partly crystallised if its cations' strongest Bragg peak is over half a perfect crystal's. Glassy ones have 0.15 to 0.4 of it, and some lie between.", "The hybrid's gaps of these glasses can miss those of real films by about 2 eV either way. Silica's is 9.9 eV against a measured 8.9 (Afanas'ev and Stesmans, 2000)."], "against_photoemission": "This very pair wasn't compared. In the check's SiO₂ on 3C-SiC, the insulator's conduction edge over the channel's valence edge is within 0.1 eV of one group's measured value, and the barrier for holes is 1.09 eV above what follows from that group's gap of the insulator. This design may miss by another amount.", "this_stack": {"electron_barrier_ev": 3.236, "hole_barrier_ev": 2.151, "r2scan_gap_at_one_k_point_ev": 2.641}, "mean_of_all_stacks": {"electron_barrier_ev": 3.147, "hole_barrier_ev": 2.241, "percent_with_a_gap": 100.0}, "partly_crystallised": false, "strongest_bragg_peak_of_the_cations": 0.25, "mean_atom_of_the_channel_faces": {"bonds_to_insulator_anions": 2.0, "bonds_to_insulator_cations": 0.0, "bonds_along_the_face": 0.0, "share_with_under_four_bonds": 0.0}, "largest_force_left_ev_angstrom": 0.058, "quench_ps": 14.1, "structure_from_learned_potential": {"lattice_angstrom": [[8.708, 4.354, 0.0], [-4.354, 8.708, 0.0], [0.0, 0.0, 29.999]], "sites_fractional": [["Si", 0.9733, 0.9922, 0.4381], ["Si", 0.3304, 0.1339, 0.4427], ["Si", 0.1971, 0.4024, 0.4331], ["Si", 0.4859, 0.4982, 0.4314], ["Si", 0.4098, 0.8082, 0.4329], ["Si", 0.6877, 0.8991, 0.4298], ["Si", 0.6177, 0.2047, 0.4311], ["Si", 0.8997, 0.2991, 0.4301], ["Si", 0.7664, 0.5973, 0.4378], ["Si", 0.1316, 0.6943, 0.4401], ["C", 0.2525, 0.2524, 0.3995], ["C", 0.3493, 0.9635, 0.4028], ["C", 0.4471, 0.6533, 0.3971], ["C", 0.5498, 0.3508, 0.3973], ["C", 0.6516, 0.0524, 0.3955], ["C", 0.7443, 0.7453, 0.3984], ["C", 0.8466, 0.4565, 0.4003], ["C", 0.952, 0.1453, 0.3988], ["C", 0.0492, 0.8445, 0.4048], ["C", 0.151, 0.552, 0.398], ["Si", 0.1033, 0.1974, 0.3632], ["Si", 0.199, 0.9037, 0.3658], ["Si", 0.2989, 0.6009, 0.3615], ["Si", 0.4001, 0.2997, 0.3617], ["Si", 0.4974, 0.0037, 0.3625], ["Si", 0.5975, 0.6987, 0.3613], ["Si", 0.6994, 0.4022, 0.3619], ["Si", 0.8019, 0.099, 0.3611], ["Si", 0.9006, 0.7958, 0.3644], ["Si", 0.9988, 0.504, 0.3632], ["C", 0.15, 0.05, 0.3266], ["C", 0.45, 0.15, 0.3266], ["C", 0.35, 0.45, 0.3266], ["C", 0.65, 0.55, 0.3266], ["C", 0.55, 0.85, 0.3266], ["C", 0.85, 0.95, 0.3266], ["C", 0.75, 0.25, 0.3266], ["C", 0.05, 0.35, 0.3266], ["C", 0.95, 0.65, 0.3266], ["C", 0.25, 0.75, 0.3266], ["Si", 0.0, 0.0, 0.2903], ["Si", 0.3, 0.1, 0.2903], ["Si", 0.2, 0.4, 0.2903], ["Si", 0.5, 0.5, 0.2903], ["Si", 0.4, 0.8, 0.2903], ["Si", 0.7, 0.9, 0.2903], ["Si", 0.6, 0.2, 0.2903], ["Si", 0.9, 0.3, 0.2903], ["Si", 0.8, 0.6, 0.2903], ["Si", 0.1, 0.7, 0.2903], ["C", 0.25, 0.25, 0.254], ["C", 0.35, 0.95, 0.254], ["C", 0.45, 0.65, 0.254], ["C", 0.55, 0.35, 0.254], ["C", 0.65, 0.05, 0.254], ["C", 0.75, 0.75, 0.254], ["C", 0.85, 0.45, 0.254], ["C", 0.95, 0.15, 0.254], ["C", 0.05, 0.85, 0.254], ["C", 0.15, 0.55, 0.254], ["Si", 0.1, 0.2, 0.2177], ["Si", 0.2, 0.9, 0.2177], ["Si", 0.3, 0.6, 0.2177], ["Si", 0.4, 0.3, 0.2177], ["Si", 0.5, 1.0, 0.2177], ["Si", 0.6, 0.7, 0.2177], ["Si", 0.7, 0.4, 0.2177], ["Si", 0.8, 0.1, 0.2177], ["Si", 0.9, 0.8, 0.2177], ["Si", 1.0, 0.5, 0.2177], ["C", 0.15, 0.05, 0.1814], ["C", 0.45, 0.15, 0.1814], ["C", 0.35, 0.45, 0.1814], ["C", 0.65, 0.55, 0.1814], ["C", 0.55, 0.85, 0.1814], ["C", 0.85, 0.95, 0.1814], ["C", 0.75, 0.25, 0.1814], ["C", 0.05, 0.35, 0.1814], ["C", 0.95, 0.65, 0.1814], ["C", 0.25, 0.75, 0.1814], ["Si", 0.0, 0.0, 0.1451], ["Si", 0.3, 0.1, 0.1451], ["Si", 0.2, 0.4, 0.1451], ["Si", 0.5, 0.5, 0.1451], ["Si", 0.4, 0.8, 0.1451], ["Si", 0.7, 0.9, 0.1451], ["Si", 0.6, 0.2, 0.1451], ["Si", 0.9, 0.3, 0.1451], ["Si", 0.8, 0.6, 0.1451], ["Si", 0.1, 0.7, 0.1451], ["C", 0.25, 0.25, 0.1089], ["C", 0.35, 0.95, 0.1089], ["C", 0.45, 0.65, 0.1089], ["C", 0.55, 0.35, 0.1089], ["C", 0.65, 0.05, 0.1089], ["C", 0.75, 0.75, 0.1089], ["C", 0.85, 0.45, 0.1089], ["C", 0.95, 0.15, 0.1089], ["C", 0.05, 0.85, 0.1089], ["C", 0.15, 0.55, 0.1089], ["Si", 0.1047, 0.1991, 0.0699], ["Si", 0.2022, 0.9001, 0.0736], ["Si", 0.2998, 0.5969, 0.0742], ["Si", 0.3965, 0.2967, 0.071], ["Si", 0.4973, 0.0023, 0.0732], ["Si", 0.6015, 0.6993, 0.0736], ["Si", 0.7035, 0.4006, 0.0711], ["Si", 0.8007, 0.1028, 0.0734], ["Si", 0.8977, 0.8016, 0.0738], ["Si", 0.9964, 0.498, 0.0705], ["C", 0.1598, 0.0435, 0.0341], ["C", 0.446, 0.1454, 0.0328], ["C", 0.3478, 0.4509, 0.0361], ["C", 0.6518, 0.5533, 0.0341], ["C", 0.5495, 0.8506, 0.0394], ["C", 0.8501, 0.9524, 0.0385], ["C", 0.7539, 0.249, 0.0349], ["C", 0.0505, 0.348, 0.0305], ["C", 0.9419, 0.6541, 0.0359], ["C", 0.2489, 0.7468, 0.0395], ["Si", 0.0051, 0.9871, 0.0032], ["Si", 0.3118, 0.062, 0.9914], ["Si", 0.1965, 0.4291, 0.9968], ["Si", 0.5003, 0.4937, 0.001], ["Si", 0.4049, 0.7815, 0.0068], ["Si", 0.6933, 0.9194, 0.0044], ["Si", 0.5998, 0.204, 0.0006], ["Si", 0.9052, 0.2688, 0.9938], ["Si", 0.7887, 0.6351, 0.9972], ["Si", 0.0951, 0.7097, 0.0042], ["Y", 0.9967, 0.4238, 0.5305], ["O", 0.9703, 0.6214, 0.5589], ["Y", 0.5594, 0.4268, 0.8435], ["O", 0.1365, 0.0345, 0.8149], ["O", 0.2337, 0.5453, 0.8872], ["Si", 0.8471, 0.8253, 0.8432], ["Si", 0.2171, 0.5135, 0.7112], ["O", 0.0385, 0.1112, 0.7046], ["O", 0.6216, 0.5411, 0.4596], ["O", 0.7964, 0.4973, 0.8623], ["Si", 0.2448, 0.3847, 0.8976], ["Y", 0.9469, 0.12, 0.7776], ["O", 0.9817, 0.2613, 0.6355], ["O", 0.9613, 0.1182, 0.9738], ["Si", 0.3587, 0.6718, 0.7801], ["Si", 0.0102, 0.9726, 0.5366], ["O", 0.8415, 0.6424, 0.4835], ["O", 0.7523, 0.6315, 0.7136], ["O", 0.4765, 0.3661, 0.5342], ["O", 0.7424, 0.1168, 0.622], ["O", 0.2074, 0.409, 0.5434], ["Y", 0.7212, 0.8499, 0.7389], ["Si", 0.0533, 0.6955, 0.6542], ["Si", 0.5666, 0.7464, 0.5781], ["O", 0.7779, 0.7432, 0.8019], ["O", 0.7896, 0.7609, 0.8887], ["Si", 0.6269, 0.9968, 0.6303], ["O", 0.4657, 0.0464, 0.6333], ["O", 0.2369, 0.783, 0.7886], ["O", 0.2177, 0.9042, 0.7008], ["Y", 0.3088, 0.1008, 0.871], ["O", 0.2606, 0.3674, 0.9522], ["Y", 0.8376, 0.5067, 0.7813], ["Si", 0.6641, 0.0776, 0.8287], ["O", 0.949, 0.9078, 0.7431], ["O", 0.3644, 0.9029, 0.9728], ["O", 0.5809, 0.5841, 0.8999], ["O", 0.8997, 0.4171, 0.7179], ["O", 0.4904, 0.1503, 0.4604], ["O", 0.7325, 0.7834, 0.9767], ["O", 0.1034, 0.634, 0.7036], ["O", 0.6375, 0.9106, 0.6756], ["O", 0.4379, 0.6343, 0.8255], ["Y", 0.9002, 0.2953, 0.8783], ["O", 0.63, 0.8981, 0.5868], ["O", 0.0454, 0.0278, 0.4849], ["O", 0.2349, 0.1668, 0.6498], ["O", 0.9883, 0.8502, 0.6609], ["O", 0.7602, 0.253, 0.4584], ["Si", 0.102, 0.233, 0.6721], ["O", 0.0498, 0.8467, 0.9754], ["O", 0.1398, 0.5765, 0.9759], ["O", 0.2899, 0.1165, 0.9422], ["O", 0.1272, 0.279, 0.881], ["O", 0.7086, 0.061, 0.7756], ["O", 0.2655, 0.204, 0.4884], ["Si", 0.1583, 0.872, 0.8267], ["O", 0.5529, 0.851, 0.4588], ["Y", 0.6039, 0.4352, 0.5897], ["O", 0.3419, 0.4558, 0.4573], ["O", 0.1424, 0.8946, 0.5525], ["O", 0.4663, 0.3181, 0.6332], ["O", 0.1583, 0.361, 0.7012], ["O", 0.8123, 0.9924, 0.8462], ["O", 0.7041, 0.4409, 0.657], ["Y", 0.374, 0.7828, 0.6689], ["O", 0.8158, 0.3323, 0.5708], ["O", 0.8167, 0.5709, 0.9486], ["O", 0.2811, 0.5285, 0.7617], ["O", 0.0114, 0.8035, 0.839], ["O", 0.0951, 0.6119, 0.4848], ["Si", 0.0577, 0.936, 0.7027], ["O", 0.8598, 0.3299, 0.9476], ["O", 0.5141, 0.026, 0.8426], ["O", 0.9345, 0.316, 0.8056], ["O", 0.2757, 0.7635, 0.4618], ["O", 0.5516, 0.3508, 0.9751], ["O", 0.1884, 0.7011, 0.6233], ["O", 0.6988, 0.6586, 0.5561], ["Si", 0.8486, 0.7048, 0.5353], ["O", 0.5323, 0.6614, 0.6237], ["O", 0.648, 0.0576, 0.975], ["O", 0.3269, 0.1748, 0.5707], ["Si", 0.7456, 0.6059, 0.9011], ["O", 0.2587, 0.8727, 0.8703], ["O", 0.4448, 0.6423, 0.9754], ["Si", 0.8325, 0.5154, 0.6813], ["Si", 0.8701, 0.2004, 0.5993], ["O", 0.8215, 0.9482, 0.4567], ["O", 0.6903, 0.23, 0.8497], ["Si", 0.3283, 0.294, 0.533], ["O", 0.8779, 0.8668, 0.5362], ["O", 0.6231, 0.4433, 0.7741], ["O", 0.3465, 0.5505, 0.6802], ["O", 0.042, 0.3501, 0.4583], ["O", 0.928, 0.5897, 0.6438], ["O", 0.383, 0.3215, 0.8729], ["O", 0.4661, 0.7201, 0.7396], ["Si", 0.3763, 0.185, 0.622], ["Y", 0.3799, 0.6986, 0.8949], ["O", 0.4339, 0.7382, 0.5474], ["Y", 0.5503, 0.5012, 0.7082], ["Y", 0.218, 0.6926, 0.5478], ["O", 0.9597, 0.1092, 0.5639]]}, "structure_after_r2scan": {"lattice_angstrom": [[8.708, 4.354, 0.0], [-4.354, 8.708, 0.0], [0.0, 0.0, 29.999]], "sites_fractional": [["Si", 0.9745, 0.9904, 0.4385], ["Si", 0.3312, 0.132, 0.4427], ["Si", 0.1982, 0.4024, 0.4333], ["Si", 0.4872, 0.4979, 0.4316], ["Si", 0.4103, 0.8079, 0.4331], ["Si", 0.6889, 0.8988, 0.4302], ["Si", 0.6183, 0.2047, 0.4314], ["Si", 0.9002, 0.2985, 0.4303], ["Si", 0.768, 0.5956, 0.4375], ["Si", 0.1322, 0.6928, 0.4407], ["C", 0.2527, 0.2514, 0.3999], ["C", 0.35, 0.9634, 0.403], ["C", 0.4474, 0.653, 0.3974], ["C", 0.5505, 0.3506, 0.3974], ["C", 0.6525, 0.0522, 0.3959], ["C", 0.7449, 0.7449, 0.3987], ["C", 0.8473, 0.4554, 0.4002], ["C", 0.9527, 0.1444, 0.3994], ["C", 0.0495, 0.8436, 0.4052], ["C", 0.1511, 0.5517, 0.3983], ["Si", 0.1034, 0.1972, 0.3634], ["Si", 0.1994, 0.903, 0.366], ["Si", 0.2991, 0.6009, 0.3618], ["Si", 0.4004, 0.2996, 0.362], ["Si", 0.4982, 0.0042, 0.3628], ["Si", 0.5979, 0.6986, 0.3616], ["Si", 0.6997, 0.4021, 0.3621], ["Si", 0.8025, 0.0987, 0.3614], ["Si", 0.9008, 0.796, 0.3647], ["Si", 0.9994, 0.5037, 0.3633], ["C", 0.15, 0.05, 0.3266], ["C", 0.45, 0.15, 0.3266], ["C", 0.35, 0.45, 0.3266], ["C", 0.65, 0.55, 0.3266], ["C", 0.55, 0.85, 0.3266], ["C", 0.85, 0.95, 0.3266], ["C", 0.75, 0.25, 0.3266], ["C", 0.05, 0.35, 0.3266], ["C", 0.95, 0.65, 0.3266], ["C", 0.25, 0.75, 0.3266], ["Si", 0.0, 0.0, 0.2903], ["Si", 0.3, 0.1, 0.2903], ["Si", 0.2, 0.4, 0.2903], ["Si", 0.5, 0.5, 0.2903], ["Si", 0.4, 0.8, 0.2903], ["Si", 0.7, 0.9, 0.2903], ["Si", 0.6, 0.2, 0.2903], ["Si", 0.9, 0.3, 0.2903], ["Si", 0.8, 0.6, 0.2903], ["Si", 0.1, 0.7, 0.2903], ["C", 0.25, 0.25, 0.254], ["C", 0.35, 0.95, 0.254], ["C", 0.45, 0.65, 0.254], ["C", 0.55, 0.35, 0.254], ["C", 0.65, 0.05, 0.254], ["C", 0.75, 0.75, 0.254], ["C", 0.85, 0.45, 0.254], ["C", 0.95, 0.15, 0.254], ["C", 0.05, 0.85, 0.254], ["C", 0.15, 0.55, 0.254], ["Si", 0.1, 0.2, 0.2177], ["Si", 0.2, 0.9, 0.2177], ["Si", 0.3, 0.6, 0.2177], ["Si", 0.4, 0.3, 0.2177], ["Si", 0.5, 1.0, 0.2177], ["Si", 0.6, 0.7, 0.2177], ["Si", 0.7, 0.4, 0.2177], ["Si", 0.8, 0.1, 0.2177], ["Si", 0.9, 0.8, 0.2177], ["Si", 1.0, 0.5, 0.2177], ["C", 0.15, 0.05, 0.1814], ["C", 0.45, 0.15, 0.1814], ["C", 0.35, 0.45, 0.1814], ["C", 0.65, 0.55, 0.1814], ["C", 0.55, 0.85, 0.1814], ["C", 0.85, 0.95, 0.1814], ["C", 0.75, 0.25, 0.1814], ["C", 0.05, 0.35, 0.1814], ["C", 0.95, 0.65, 0.1814], ["C", 0.25, 0.75, 0.1814], ["Si", 0.0, 0.0, 0.1451], ["Si", 0.3, 0.1, 0.1451], ["Si", 0.2, 0.4, 0.1451], ["Si", 0.5, 0.5, 0.1451], ["Si", 0.4, 0.8, 0.1451], ["Si", 0.7, 0.9, 0.1451], ["Si", 0.6, 0.2, 0.1451], ["Si", 0.9, 0.3, 0.1451], ["Si", 0.8, 0.6, 0.1451], ["Si", 0.1, 0.7, 0.1451], ["C", 0.25, 0.25, 0.1089], ["C", 0.35, 0.95, 0.1089], ["C", 0.45, 0.65, 0.1089], ["C", 0.55, 0.35, 0.1089], ["C", 0.65, 0.05, 0.1089], ["C", 0.75, 0.75, 0.1089], ["C", 0.85, 0.45, 0.1089], ["C", 0.95, 0.15, 0.1089], ["C", 0.05, 0.85, 0.1089], ["C", 0.15, 0.55, 0.1089], ["Si", 0.1042, 0.199, 0.0698], ["Si", 0.2024, 0.8997, 0.0735], ["Si", 0.2997, 0.5969, 0.0741], ["Si", 0.3967, 0.2967, 0.071], ["Si", 0.4974, 0.0014, 0.0731], ["Si", 0.6018, 0.6991, 0.0736], ["Si", 0.7036, 0.4002, 0.0712], ["Si", 0.8009, 0.1023, 0.0733], ["Si", 0.8978, 0.8013, 0.0739], ["Si", 0.9969, 0.4979, 0.0705], ["C", 0.1594, 0.0436, 0.0345], ["C", 0.4456, 0.1451, 0.0334], ["C", 0.3478, 0.4508, 0.0363], ["C", 0.6523, 0.553, 0.0346], ["C", 0.5499, 0.8496, 0.0396], ["C", 0.8502, 0.9518, 0.0387], ["C", 0.7539, 0.2485, 0.0352], ["C", 0.0501, 0.3482, 0.0305], ["C", 0.9429, 0.654, 0.0365], ["C", 0.2491, 0.7464, 0.0397], ["Si", 0.0051, 0.9869, 0.0036], ["Si", 0.3114, 0.0626, 0.9923], ["Si", 0.1969, 0.4279, 0.9972], ["Si", 0.501, 0.4934, 0.0017], ["Si", 0.4048, 0.7818, 0.0069], ["Si", 0.6939, 0.9169, 0.0047], ["Si", 0.5997, 0.2024, 0.0014], ["Si", 0.9041, 0.2688, 0.9941], ["Si", 0.7905, 0.6337, 0.9983], ["Si", 0.0954, 0.7088, 0.0044], ["Y", 0.9993, 0.4136, 0.5316], ["O", 0.9719, 0.6106, 0.5597], ["Y", 0.5687, 0.4099, 0.8451], ["O", 0.1428, 0.0188, 0.8164], ["O", 0.2406, 0.5338, 0.8867], ["Si", 0.8551, 0.8088, 0.8436], ["Si", 0.2274, 0.4991, 0.7125], ["O", 0.05, 0.0962, 0.7057], ["O", 0.6229, 0.5411, 0.4597], ["O", 0.8051, 0.4807, 0.8642], ["Si", 0.2504, 0.3736, 0.8981], ["Y", 0.9546, 0.1051, 0.7779], ["O", 0.9875, 0.2467, 0.6373], ["O", 0.9622, 0.1182, 0.9743], ["Si", 0.369, 0.6561, 0.7814], ["Si", 0.0153, 0.9632, 0.5369], ["O", 0.8466, 0.6348, 0.4833], ["O", 0.7606, 0.6151, 0.7146], ["O", 0.4774, 0.3584, 0.5354], ["O", 0.7513, 0.0998, 0.6244], ["O", 0.2086, 0.3969, 0.5454], ["Y", 0.7309, 0.8327, 0.739], ["Si", 0.0649, 0.6806, 0.6551], ["Si", 0.5696, 0.7353, 0.5764], ["O", 0.7879, 0.7271, 0.8021], ["O", 0.7959, 0.7448, 0.889], ["Si", 0.6323, 0.9817, 0.6312], ["O", 0.4737, 0.0368, 0.6347], ["O", 0.2471, 0.7666, 0.7911], ["O", 0.2291, 0.8885, 0.7024], ["Y", 0.3151, 0.0883, 0.8723], ["O", 0.2602, 0.3643, 0.9529], ["Y", 0.8471, 0.4892, 0.7824], ["Si", 0.6716, 0.061, 0.8291], ["O", 0.9589, 0.893, 0.7437], ["O", 0.3648, 0.9052, 0.9742], ["O", 0.5894, 0.567, 0.9021], ["O", 0.9059, 0.4003, 0.7187], ["O", 0.4907, 0.1518, 0.4605], ["O", 0.7337, 0.7807, 0.9772], ["O", 0.1161, 0.6212, 0.7047], ["O", 0.6393, 0.8903, 0.6758], ["O", 0.45, 0.6176, 0.8265], ["Y", 0.907, 0.2765, 0.8797], ["O", 0.6317, 0.8865, 0.5869], ["O", 0.0477, 0.0214, 0.4857], ["O", 0.2437, 0.1565, 0.6509], ["O", 0.9997, 0.8353, 0.6619], ["O", 0.7608, 0.253, 0.4588], ["Si", 0.1098, 0.22, 0.6733], ["O", 0.05, 0.8466, 0.9763], ["O", 0.1409, 0.5754, 0.9765], ["O", 0.2901, 0.1158, 0.943], ["O", 0.1334, 0.2677, 0.8813], ["O", 0.7165, 0.0446, 0.776], ["O", 0.2671, 0.1965, 0.4894], ["Si", 0.1664, 0.8569, 0.8284], ["O", 0.5532, 0.8516, 0.4589], ["Y", 0.6083, 0.4249, 0.5901], ["O", 0.3435, 0.4539, 0.4576], ["O", 0.1471, 0.8851, 0.5533], ["O", 0.4741, 0.3066, 0.6342], ["O", 0.1655, 0.3477, 0.703], ["O", 0.8189, 0.9753, 0.8469], ["O", 0.7116, 0.429, 0.6575], ["Y", 0.3866, 0.7667, 0.6704], ["O", 0.8203, 0.3188, 0.5727], ["O", 0.8253, 0.5661, 0.9509], ["O", 0.2906, 0.5132, 0.7632], ["O", 0.0198, 0.7874, 0.8406], ["O", 0.0997, 0.6095, 0.4858], ["Si", 0.0692, 0.921, 0.7036], ["O", 0.8554, 0.3248, 0.9473], ["O", 0.5214, 0.0108, 0.8435], ["O", 0.9409, 0.2993, 0.8071], ["O", 0.2762, 0.7636, 0.462], ["O", 0.5511, 0.3492, 0.9764], ["O", 0.1989, 0.6861, 0.6238], ["O", 0.7036, 0.6496, 0.5554], ["Si", 0.8535, 0.6956, 0.5348], ["O", 0.5338, 0.6478, 0.6212], ["O", 0.6477, 0.0559, 0.976], ["O", 0.334, 0.1631, 0.5714], ["Si", 0.7542, 0.59, 0.9027], ["O", 0.2658, 0.8596, 0.8723], ["O", 0.446, 0.6419, 0.9758], ["Si", 0.841, 0.5005, 0.6821], ["Si", 0.8759, 0.1867, 0.601], ["O", 0.8225, 0.9466, 0.4574], ["O", 0.6976, 0.2127, 0.8506], ["Si", 0.3303, 0.2836, 0.534], ["O", 0.883, 0.8574, 0.5366], ["O", 0.6326, 0.4254, 0.7757], ["O", 0.3582, 0.5341, 0.6818], ["O", 0.043, 0.3485, 0.4587], ["O", 0.9402, 0.5736, 0.6455], ["O", 0.3905, 0.3089, 0.8749], ["O", 0.4753, 0.7042, 0.741], ["Si", 0.3838, 0.1739, 0.6227], ["Y", 0.3894, 0.6841, 0.8948], ["O", 0.4391, 0.7298, 0.5449], ["Y", 0.5597, 0.4787, 0.7099], ["Y", 0.2237, 0.6838, 0.5478], ["O", 0.9656, 0.0975, 0.5654]]}, "definitions": "The barrier for holes is the channel's valence edge less the insulator's, and that for electrons is the insulator's conduction edge less the channel's. By our own rule, the glass's valence edge passes over one filled level for every 20 anions, which in oxides usually puts it 0.2 to 0.7 eV under the highest, and with nitrogen can put it further. Its conduction edge passes over up to as many empty levels that are spread over fewer than ten atoms.", "run_times": ["r²SCAN and HSE06 on the channel's crystal in our DFT code (8 atoms): 9 s on 16 vCPUs (AMD EPYC).", "melt, quench and vibrations of the glass with PET-MAD, 6 runs (112 atoms): 1,840 to 2,457 s each on 4 vCPUs (AMD EPYC).", "r²SCAN relaxation of the glass in our DFT code, 6 runs (112 atoms): 93 to 392 s each on 16 vCPUs (AMD EPYC, Intel Xeon).", "levels of the glass in our DFT code, once with HSE06 and twice with dielectric-dependent PBE0, 6 runs (112 atoms): 180 to 493 s each on 16 vCPUs (AMD EPYC, Intel Xeon).", "melt and quench of the insulator on the channel with PET-MAD, 10 runs (234 atoms): 1,128 to 1,567 s each on 16 vCPUs (AMD EPYC).", "r²SCAN relaxation of the stack in our DFT code, 10 runs (234 atoms): 71 to 448 s each on 16 vCPUs (AMD EPYC, Intel Xeon)."]}